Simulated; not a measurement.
{"material": "monolayer MoSe₂ on Ni(100)", "family": "contacts to monolayer semiconductors", "design": {"channel": "MoSe2", "contact": "Ni", "face": "(100)"}, "system": "monolayer MoSe₂ on Ni(100)", "channel": "MoSe₂", "contact": "Ni", "contact_structure": "fcc", "contact_face": "(100)", "method": "One unstrained sheet on a slab of the contact, relaxed in r²SCAN+rVV10 by our DFT code, with 0.1 eV of Gaussian smearing, from a structure that the learned potential PET-MAD had chosen and relaxed. The free sheet's HSE06 band edges, with spin–orbit shifts from r²SCAN in VASP, are placed by the electrostatic potential at the sheet's innermost atoms. The values are the cells' weighted mean.", "check_against_measurements": {"summary": "Against published spectra of 18 monolayers on clean conductors (such as those of Bruix et al.), hole barriers were 0.20 eV off (root mean square, and 0.64 at worst), and the change from one channel to another 0.13 eV off, while three monolayer transistors' electron barriers (Xing et al. and Liu et al.) were 0.16 to 0.63 eV under the calculated ones. The change from one contact to another is much less sure: in those spectra it was 0.23 eV off, no better than predicting no change (0.20), and in devices, mostly of thicker flakes that were calculated as one sheet, it was 0.34 eV off against 0.42, a gain that rests on one laboratory's series, with only 5 of 14 large calculated changes measured at half their size or more. One more measured contact gave no result, as its relaxation didn't settle. A later comparison, with one spectrum each of MoSSe, WSSe, PtTe₂, phosphorene, arsenene and PbI₂ (such as that of Sakano et al.), was worse: their hole barriers were 0.38 eV off (0.73 for phosphorene), and a change of channel 0.41 eV, against 0.73 for predicting none. Beyond those, only the dichalcogenides of Mo and W, PtSe₂, InSe and GaSe were compared. The other properties, the metallic compounds and most of the other contacts weren't.", "properties": {"electron barrier": {"bar": "missed, with an error of 0.23 eV in a change of contact in spectra, against 0.20 for predicting no change, though it met the bar in devices and, over all the spectra, for a change of channel", "least_change_taken_as_resolved": "0.45 eV"}, "hole barrier": {"bar": "missed, with an error of 0.23 eV in a change of contact in spectra, against 0.20 for predicting no change, though it met the bar in devices and, over all the spectra, for a change of channel", "least_change_taken_as_resolved": "0.45 eV"}}, "failed": {"a barrier's change between two contacts, against spectra": "an error in a change of 0.23 eV, against a bar of 0.40 and 0.20 for predicting no change, though it beat that against devices"}}, "limits": "This is an ideal, clean and static contact to an undoped sheet, unlike a metal that is evaporated straight onto one. The free sheet's edges are moved rigidly, which leaves out the contact's screening of the gap and the mixing of their states. Barriers read from transistors can be far lower. Only pure Fe, Co and Ni have spin, and no charge density wave is looked for, though a contact's free top layer can relax into one. The sheet can shift one thin slab's work function by up to about 0.3 eV.", "caution": "Some of these results are doubtful; see the notes after them.", "definitions": "The electron barrier is the sheet's conduction edge less the Fermi level, and the hole barrier the Fermi level less its valence edge. The spacing is between the two facing planes of atoms. The work of separation parts the two without letting either relax.", "free_sheet": {"structure": "2H", "lattice_A": [3.304, 3.304], "ionisation_energy_eV": 5.622, "electron_affinity_eV": 3.817}, "values": {"electron_barrier_eV": 0.812, "hole_barrier_eV": 0.994, "work_function_of_slab_underside_eV": 5.07, "vacuum_level_change_on_adding_sheet_eV": -0.508, "rigid_work_of_separation_J_per_m2": 1.43, "spacing_between_outer_planes_A": 2.179}, "cells": [{"contact_thickness": "5 planes", "contact_strains": [0.0077, -0.0138], "area_A2": 113.42, "weight": 0.5, "values": {"electron_barrier_eV": 0.8, "hole_barrier_eV": 1.005, "work_function_of_slab_underside_eV": 5.075, "vacuum_level_change_on_adding_sheet_eV": -0.527, "rigid_work_of_separation_J_per_m2": 1.419, "spacing_between_outer_planes_A": 2.18}, "largest_force_eV_per_A": 0.015, "structure_from_learned_potential": {"cell_A": [[-1.652, 8.583, 0.0], [-13.215, 0.0, 0.0], [0.0, 0.0, 26.394]], "symbols": ["Mo", "Se", "Se", "Mo", "Se", "Se", "Mo", "Se", "Se", "Mo", "Se", "Se", "Mo", "Se", "Se", "Mo", "Se", "Se", "Mo", "Se", "Se", "Mo", "Se", "Se", "Mo", "Se", "Se", "Mo", "Se", "Se", "Mo", "Se", "Se", "Mo", "Se", "Se", "Ni", "Ni", "Ni", "Ni", "Ni", "Ni", "Ni", "Ni", "Ni", "Ni", "Ni", "Ni", "Ni", "Ni", "Ni", "Ni", "Ni", "Ni", "Ni", "Ni", "Ni", "Ni", "Ni", "Ni", "Ni", "Ni", "Ni", "Ni", "Ni", "Ni", "Ni", "Ni", "Ni", "Ni", "Ni", "Ni", "Ni", "Ni", "Ni", "Ni", "Ni", "Ni", "Ni", "Ni", "Ni", "Ni", "Ni", "Ni", "Ni", "Ni", "Ni", "Ni", "Ni", "Ni", "Ni", "Ni", "Ni", "Ni", "Ni", "Ni", "Ni", "Ni", "Ni", "Ni", "Ni", "Ni", "Ni", "Ni", "Ni", "Ni", "Ni", "Ni", "Ni", "Ni", "Ni", "Ni", "Ni", "Ni", "Ni", "Ni", "Ni", "Ni", "Ni", "Ni", "Ni", "Ni", "Ni", "Ni", "Ni", "Ni", "Ni", "Ni", "Ni", "Ni", "Ni"], "positions_A": [[-18.689, 7.652, 17.624], [-18.666, 9.554, 19.273], [-18.678, 9.562, 15.931], [-20.334, 10.524, 17.658], [-20.305, 12.429, 19.303], [-20.387, 12.44, 15.933], [-21.982, 13.391, 17.695], [-21.942, 15.296, 19.338], [-22.057, 15.309, 15.958], [-15.358, 7.634, 17.626], [-15.39, 9.532, 19.288], [-15.342, 9.54, 15.941], [-17.021, 10.5, 17.623], [-17.033, 12.406, 19.266], [-17.007, 12.388, 15.94], [-18.686, 13.365, 17.618], [-18.678, 15.272, 19.258], [-18.657, 15.259, 15.933], [-12.07, 7.638, 17.721], [-12.092, 9.546, 19.382], [-12.035, 9.553, 16.074], [-13.712, 10.501, 17.686], [-13.756, 12.4, 19.348], [-13.68, 12.414, 15.987], [-15.358, 13.362, 17.642], [-15.4, 15.251, 19.313], [-15.328, 15.282, 15.928], [-8.763, 7.658, 17.733], [-8.727, 9.572, 19.374], [-8.813, 9.565, 16.046], [-10.416, 10.507, 17.755], [-10.398, 12.432, 19.392], [-10.432, 12.406, 16.104], [-12.074, 13.36, 17.745], [-12.073, 15.278, 19.394], [-12.057, 15.269, 16.114], [-7.724, 0.455, 13.866], [-10.007, 1.349, 13.866], [-12.268, 2.289, 13.878], [-0.002, 0.033, 13.848], [-2.266, 0.898, 13.877], [-4.514, 1.781, 13.845], [-6.764, 2.69, 13.872], [-9.03, 3.617, 13.871], [-11.31, 4.522, 13.858], [-13.572, 5.45, 13.855], [-1.306, 3.179, 13.842], [-3.547, 4.053, 13.866], [-5.81, 4.929, 13.847], [-8.062, 5.865, 13.868], [-10.343, 6.772, 13.873], [-12.619, 7.687, 13.874], [-2.617, 6.338, 13.85], [-4.86, 7.204, 13.846], [-7.117, 8.097, 13.864], [-8.742, 7.45, 12.146], [-10.994, 8.357, 12.16], [-11.607, 0.69, 12.142], [-14.226, 7.024, 12.146], [-3.261, 7.916, 12.13], [-3.865, 0.204, 12.141], [-6.124, 1.114, 12.144], [-8.393, 2.032, 12.154], [-10.643, 2.938, 12.151], [-12.918, 3.856, 12.142], [-0.658, 1.602, 12.145], [-2.91, 2.477, 12.129], [-5.16, 3.363, 12.145], [-7.433, 4.282, 12.142], [-9.691, 5.196, 12.16], [-11.948, 6.105, 12.142], [-1.958, 4.76, 12.135], [-4.213, 5.629, 12.131], [-6.465, 6.529, 12.145], [-8.085, 5.873, 10.41], [-10.346, 6.776, 10.41], [-12.606, 7.68, 10.41], [-13.562, 5.421, 10.41], [-2.608, 6.324, 10.41], [-4.869, 7.228, 10.41], [-7.129, 8.131, 10.41], [-7.738, 0.452, 10.41], [-9.998, 1.355, 10.41], [-12.258, 2.259, 10.41], [0.0, 0.0, 10.41], [-2.26, 0.904, 10.41], [-4.521, 1.807, 10.41], [-6.781, 2.71, 10.41], [-9.042, 3.614, 10.41], [-11.302, 4.518, 10.41], [-1.304, 3.162, 10.41], [-3.564, 4.066, 10.41], [-5.825, 4.969, 10.41], [-7.433, 4.292, 8.675], [-9.694, 5.195, 8.675], [-11.954, 6.099, 8.675], [-12.91, 3.84, 8.675], [-1.956, 4.743, 8.675], [-4.216, 5.647, 8.675], [-6.477, 6.55, 8.675], [-8.737, 7.454, 8.675], [-10.998, 8.357, 8.675], [-11.606, 0.678, 8.675], [-14.214, 7.002, 8.675], [-3.26, 7.906, 8.675], [-3.869, 0.226, 8.675], [-6.129, 1.129, 8.675], [-8.39, 2.033, 8.675], [-10.65, 2.936, 8.675], [-0.652, 1.581, 8.675], [-2.912, 2.485, 8.675], [-5.173, 3.388, 8.675], [-6.781, 2.71, 7.0], [-9.042, 3.614, 7.0], [-11.302, 4.518, 7.0], [-12.258, 2.259, 7.0], [-1.304, 3.162, 7.0], [-3.564, 4.066, 7.0], [-5.825, 4.969, 7.0], [-8.085, 5.873, 7.0], [-10.346, 6.776, 7.0], [-12.606, 7.68, 7.0], [-13.562, 5.421, 7.0], [-2.608, 6.324, 7.0], [-4.869, 7.228, 7.0], [-7.129, 8.131, 7.0], [-7.738, 0.452, 7.0], [-9.998, 1.355, 7.0], [0.0, 0.0, 7.0], [-2.26, 0.904, 7.0], [-4.521, 1.807, 7.0]]}, "structure_after_dft": {"cell_A": [[-1.652, 8.583, 0.0], [-13.215, 0.0, 0.0], [0.0, 0.0, 26.394]], "symbols": ["Mo", "Se", "Se", "Mo", "Se", "Se", "Mo", "Se", "Se", "Mo", "Se", "Se", "Mo", "Se", "Se", "Mo", "Se", "Se", "Mo", "Se", "Se", "Mo", "Se", "Se", "Mo", "Se", "Se", "Mo", "Se", "Se", "Mo", "Se", "Se", "Mo", "Se", "Se", "Ni", "Ni", "Ni", "Ni", "Ni", "Ni", "Ni", "Ni", "Ni", "Ni", "Ni", "Ni", "Ni", "Ni", "Ni", "Ni", "Ni", "Ni", "Ni", "Ni", "Ni", "Ni", "Ni", "Ni", "Ni", "Ni", "Ni", "Ni", "Ni", "Ni", "Ni", "Ni", "Ni", "Ni", "Ni", "Ni", "Ni", "Ni", "Ni", "Ni", "Ni", "Ni", "Ni", "Ni", "Ni", "Ni", "Ni", "Ni", "Ni", "Ni", "Ni", "Ni", "Ni", "Ni", "Ni", "Ni", "Ni", "Ni", "Ni", "Ni", "Ni", "Ni", "Ni", "Ni", "Ni", "Ni", "Ni", "Ni", "Ni", "Ni", "Ni", "Ni", "Ni", "Ni", "Ni", "Ni", "Ni", "Ni", "Ni", "Ni", "Ni", "Ni", "Ni", "Ni", "Ni", "Ni", "Ni", "Ni", "Ni", "Ni", "Ni", "Ni", "Ni", "Ni", "Ni"], "positions_A": [[-18.691, 7.655, 17.671], [-18.663, 9.556, 19.325], [-18.698, 9.581, 15.978], [-20.34, 10.527, 17.71], [-20.293, 12.43, 19.358], [-20.392, 12.451, 15.977], [-21.978, 13.391, 17.757], [-21.928, 15.298, 19.401], [-22.058, 15.294, 16.015], [-15.35, 7.618, 17.677], [-15.384, 9.519, 19.337], [-15.324, 9.514, 15.987], [-17.014, 10.486, 17.669], [-17.03, 12.396, 19.313], [-16.99, 12.375, 15.983], [-18.682, 13.362, 17.66], [-18.677, 15.268, 19.306], [-18.662, 15.267, 15.976], [-12.061, 7.636, 17.77], [-12.089, 9.543, 19.434], [-12.01, 9.559, 16.122], [-13.704, 10.494, 17.733], [-13.748, 12.391, 19.403], [-13.652, 12.416, 16.053], [-15.348, 13.349, 17.697], [-15.393, 15.241, 19.367], [-15.311, 15.259, 15.99], [-8.752, 7.656, 17.8], [-8.716, 9.575, 19.44], [-8.818, 9.544, 16.099], [-10.402, 10.506, 17.822], [-10.386, 12.434, 19.456], [-10.425, 12.399, 16.149], [-12.059, 13.359, 17.807], [-12.068, 15.282, 19.45], [-12.04, 15.269, 16.156], [-7.72, 0.458, 13.888], [-10.016, 1.355, 13.891], [-12.27, 2.285, 13.847], [-0.006, 0.027, 13.852], [-2.264, 0.9, 13.849], [-4.514, 1.779, 13.856], [-6.773, 2.701, 13.834], [-9.032, 3.616, 13.899], [-11.321, 4.523, 13.873], [-13.572, 5.452, 13.856], [-1.312, 3.184, 13.842], [-3.555, 4.051, 13.859], [-5.822, 4.94, 13.849], [-8.072, 5.876, 13.861], [-10.352, 6.775, 13.898], [-12.623, 7.69, 13.854], [-2.62, 6.335, 13.841], [-4.858, 7.202, 13.857], [-7.126, 8.102, 13.841], [-8.75, 7.455, 12.144], [-10.996, 8.356, 12.162], [-11.609, 0.693, 12.145], [-14.227, 7.031, 12.142], [-3.263, 7.916, 12.133], [-3.86, 0.198, 12.142], [-6.124, 1.109, 12.146], [-8.393, 2.036, 12.155], [-10.641, 2.934, 12.154], [-12.922, 3.866, 12.143], [-0.661, 1.61, 12.141], [-2.913, 2.477, 12.131], [-5.158, 3.36, 12.145], [-7.44, 4.284, 12.142], [-9.692, 5.196, 12.161], [-11.946, 6.102, 12.145], [-1.963, 4.766, 12.138], [-4.214, 5.626, 12.134], [-6.464, 6.526, 12.145], [-8.085, 5.873, 10.401], [-10.346, 6.776, 10.401], [-12.606, 7.68, 10.401], [-13.562, 5.421, 10.401], [-2.608, 6.324, 10.401], [-4.869, 7.228, 10.401], [-7.129, 8.131, 10.401], [-7.738, 0.452, 10.401], [-9.998, 1.355, 10.401], [-12.258, 2.259, 10.401], [0.0, 0.0, 10.401], [-2.26, 0.904, 10.401], [-4.521, 1.807, 10.401], [-6.781, 2.71, 10.401], [-9.042, 3.614, 10.401], [-11.302, 4.518, 10.401], [-1.304, 3.162, 10.401], [-3.564, 4.066, 10.401], [-5.825, 4.969, 10.401], [-7.433, 4.292, 8.64], [-9.694, 5.195, 8.64], [-11.954, 6.099, 8.64], [-12.91, 3.84, 8.64], [-1.956, 4.743, 8.64], [-4.216, 5.647, 8.64], [-6.477, 6.55, 8.64], [-8.737, 7.454, 8.64], [-10.998, 8.357, 8.64], [-11.606, 0.678, 8.64], [-14.214, 7.002, 8.64], [-3.26, 7.906, 8.64], [-3.869, 0.226, 8.64], [-6.129, 1.129, 8.64], [-8.39, 2.033, 8.64], [-10.65, 2.936, 8.64], [-0.652, 1.581, 8.64], [-2.912, 2.485, 8.64], [-5.173, 3.388, 8.64], [-6.781, 2.71, 6.962], [-9.042, 3.614, 6.962], [-11.302, 4.518, 6.962], [-12.258, 2.259, 6.962], [-1.304, 3.162, 6.962], [-3.564, 4.066, 6.962], [-5.825, 4.969, 6.962], [-8.085, 5.873, 6.962], [-10.346, 6.776, 6.962], [-12.606, 7.68, 6.962], [-13.562, 5.421, 6.962], [-2.608, 6.324, 6.962], [-4.869, 7.228, 6.962], [-7.129, 8.131, 6.962], [-7.738, 0.452, 6.962], [-9.998, 1.355, 6.962], [0.0, 0.0, 6.962], [-2.26, 0.904, 6.962], [-4.521, 1.807, 6.962]]}}, {"contact_thickness": "6 planes", "contact_strains": [0.0077, -0.0138], "area_A2": 113.42, "weight": 0.5, "values": {"electron_barrier_eV": 0.823, "hole_barrier_eV": 0.982, "work_function_of_slab_underside_eV": 5.066, "vacuum_level_change_on_adding_sheet_eV": -0.489, "rigid_work_of_separation_J_per_m2": 1.44, "spacing_between_outer_planes_A": 2.177}, "largest_force_eV_per_A": 0.012, "structure_from_learned_potential": {"cell_A": [[-1.652, 8.583, 0.0], [-13.215, 0.0, 0.0], [0.0, 0.0, 28.13]], "symbols": ["Mo", "Se", "Se", "Mo", "Se", "Se", "Mo", "Se", "Se", "Mo", "Se", "Se", "Mo", "Se", "Se", "Mo", "Se", "Se", "Mo", "Se", "Se", "Mo", "Se", "Se", "Mo", "Se", "Se", "Mo", "Se", "Se", "Mo", "Se", "Se", "Mo", "Se", "Se", "Ni", "Ni", "Ni", "Ni", "Ni", "Ni", "Ni", "Ni", "Ni", "Ni", "Ni", "Ni", "Ni", "Ni", "Ni", "Ni", "Ni", "Ni", "Ni", "Ni", "Ni", "Ni", "Ni", "Ni", "Ni", "Ni", "Ni", "Ni", "Ni", "Ni", "Ni", "Ni", "Ni", "Ni", "Ni", "Ni", "Ni", "Ni", "Ni", "Ni", "Ni", "Ni", "Ni", "Ni", "Ni", "Ni", "Ni", "Ni", "Ni", "Ni", "Ni", "Ni", "Ni", "Ni", "Ni", "Ni", "Ni", "Ni", "Ni", "Ni", "Ni", "Ni", "Ni", "Ni", "Ni", "Ni", "Ni", "Ni", "Ni", "Ni", "Ni", "Ni", "Ni", "Ni", "Ni", "Ni", "Ni", "Ni", "Ni", "Ni", "Ni", "Ni", "Ni", "Ni", "Ni", "Ni", "Ni", "Ni", "Ni", "Ni", "Ni", "Ni", "Ni", "Ni", "Ni", "Ni", "Ni", "Ni", "Ni", "Ni", "Ni", "Ni", "Ni", "Ni", "Ni", "Ni", "Ni", "Ni", "Ni", "Ni", "Ni", "Ni", "Ni", "Ni"], "positions_A": [[-18.692, 7.652, 19.359], [-18.669, 9.555, 21.009], [-18.681, 9.564, 17.668], [-20.338, 10.525, 19.394], [-20.308, 12.43, 21.039], [-20.391, 12.441, 17.669], [-21.985, 13.392, 19.43], [-21.944, 15.297, 21.074], [-22.06, 15.31, 17.694], [-15.361, 7.636, 19.362], [-15.393, 9.532, 21.024], [-15.345, 9.541, 17.676], [-17.024, 10.501, 19.358], [-17.036, 12.407, 21.002], [-17.01, 12.389, 17.675], [-18.69, 13.366, 19.353], [-18.681, 15.273, 20.993], [-18.66, 15.26, 17.668], [-12.073, 7.639, 19.457], [-12.096, 9.547, 21.118], [-12.038, 9.554, 17.81], [-13.715, 10.502, 19.421], [-13.759, 12.401, 21.084], [-13.683, 12.415, 17.724], [-15.361, 13.363, 19.378], [-15.404, 15.252, 21.049], [-15.331, 15.283, 17.663], [-8.766, 7.658, 19.468], [-8.73, 9.573, 21.11], [-8.816, 9.566, 17.781], [-10.419, 10.508, 19.491], [-10.401, 12.433, 21.128], [-10.435, 12.407, 17.84], [-12.077, 13.361, 19.481], [-12.076, 15.279, 21.13], [-12.06, 15.27, 17.849], [-7.725, 0.455, 15.6], [-10.009, 1.349, 15.6], [-12.269, 2.289, 15.612], [-0.003, 0.033, 15.582], [-2.266, 0.898, 15.611], [-4.514, 1.78, 15.58], [-6.764, 2.69, 15.606], [-9.031, 3.617, 15.605], [-11.311, 4.521, 15.592], [-13.573, 5.451, 15.589], [-1.307, 3.179, 15.576], [-3.548, 4.053, 15.601], [-5.811, 4.929, 15.581], [-8.063, 5.865, 15.602], [-10.344, 6.772, 15.606], [-12.62, 7.686, 15.607], [-2.618, 6.338, 15.585], [-4.86, 7.204, 15.58], [-7.118, 8.097, 15.598], [-8.742, 7.45, 13.881], [-10.995, 8.356, 13.894], [-11.608, 0.69, 13.877], [-14.226, 7.024, 13.88], [-3.261, 7.916, 13.865], [-3.865, 0.204, 13.876], [-6.124, 1.114, 13.879], [-8.393, 2.032, 13.888], [-10.644, 2.938, 13.885], [-12.918, 3.856, 13.876], [-0.659, 1.602, 13.879], [-2.91, 2.477, 13.864], [-5.16, 3.362, 13.88], [-7.433, 4.282, 13.876], [-9.691, 5.196, 13.895], [-11.949, 6.105, 13.877], [-1.959, 4.76, 13.87], [-4.213, 5.629, 13.866], [-6.465, 6.529, 13.88], [-8.085, 5.873, 12.144], [-10.346, 6.776, 12.144], [-12.606, 7.68, 12.144], [-13.562, 5.421, 12.144], [-2.608, 6.324, 12.144], [-4.869, 7.228, 12.144], [-7.129, 8.131, 12.144], [-7.738, 0.452, 12.144], [-9.998, 1.355, 12.144], [-12.258, 2.259, 12.144], [0.0, 0.0, 12.144], [-2.26, 0.904, 12.144], [-4.521, 1.807, 12.144], [-6.781, 2.71, 12.144], [-9.042, 3.614, 12.144], [-11.302, 4.518, 12.144], [-1.304, 3.162, 12.144], [-3.564, 4.066, 12.144], [-5.825, 4.969, 12.144], [-7.433, 4.292, 10.41], [-9.694, 5.195, 10.41], [-11.954, 6.099, 10.41], [-12.91, 3.84, 10.41], [-1.956, 4.743, 10.41], [-4.216, 5.647, 10.41], [-6.477, 6.55, 10.41], [-8.737, 7.454, 10.41], [-10.998, 8.357, 10.41], [-11.606, 0.678, 10.41], [-14.214, 7.002, 10.41], [-3.26, 7.906, 10.41], [-3.869, 0.226, 10.41], [-6.129, 1.129, 10.41], [-8.39, 2.033, 10.41], [-10.65, 2.936, 10.41], [-0.652, 1.581, 10.41], [-2.912, 2.485, 10.41], [-5.173, 3.388, 10.41], [-6.781, 2.71, 8.675], [-9.042, 3.614, 8.675], [-11.302, 4.518, 8.675], [-12.258, 2.259, 8.675], [-1.304, 3.162, 8.675], [-3.564, 4.066, 8.675], [-5.825, 4.969, 8.675], [-8.085, 5.873, 8.675], [-10.346, 6.776, 8.675], [-12.606, 7.68, 8.675], [-13.562, 5.421, 8.675], [-2.608, 6.324, 8.675], [-4.869, 7.228, 8.675], [-7.129, 8.131, 8.675], [-7.738, 0.452, 8.675], [-9.998, 1.355, 8.675], [0.0, 0.0, 8.675], [-2.26, 0.904, 8.675], [-4.521, 1.807, 8.675], [-6.129, 1.129, 7.0], [-8.39, 2.033, 7.0], [-10.65, 2.936, 7.0], [-11.606, 0.678, 7.0], [-0.652, 1.581, 7.0], [-2.912, 2.485, 7.0], [-5.173, 3.388, 7.0], [-7.433, 4.292, 7.0], [-9.694, 5.195, 7.0], [-11.954, 6.099, 7.0], [-12.91, 3.84, 7.0], [-1.956, 4.743, 7.0], [-4.216, 5.647, 7.0], [-6.477, 6.55, 7.0], [-8.737, 7.454, 7.0], [-10.998, 8.357, 7.0], [-14.214, 7.002, 7.0], [-3.26, 7.906, 7.0], [-3.869, 0.226, 7.0]]}, "structure_after_dft": {"cell_A": [[-1.652, 8.583, 0.0], [-13.215, 0.0, 0.0], [0.0, 0.0, 28.13]], "symbols": ["Mo", "Se", "Se", "Mo", "Se", "Se", "Mo", "Se", "Se", "Mo", "Se", "Se", "Mo", "Se", "Se", "Mo", "Se", "Se", "Mo", "Se", "Se", "Mo", "Se", "Se", "Mo", "Se", "Se", "Mo", "Se", "Se", "Mo", "Se", "Se", "Mo", "Se", "Se", "Ni", "Ni", "Ni", "Ni", "Ni", "Ni", "Ni", "Ni", "Ni", "Ni", "Ni", "Ni", "Ni", "Ni", "Ni", "Ni", "Ni", "Ni", "Ni", "Ni", "Ni", "Ni", "Ni", "Ni", "Ni", "Ni", "Ni", "Ni", "Ni", "Ni", "Ni", "Ni", "Ni", "Ni", "Ni", "Ni", "Ni", "Ni", "Ni", "Ni", "Ni", "Ni", "Ni", "Ni", "Ni", "Ni", "Ni", "Ni", "Ni", "Ni", "Ni", "Ni", "Ni", "Ni", "Ni", "Ni", "Ni", "Ni", "Ni", "Ni", "Ni", "Ni", "Ni", "Ni", "Ni", "Ni", "Ni", "Ni", "Ni", "Ni", "Ni", "Ni", "Ni", "Ni", "Ni", "Ni", "Ni", "Ni", "Ni", "Ni", "Ni", "Ni", "Ni", "Ni", "Ni", "Ni", "Ni", "Ni", "Ni", "Ni", "Ni", "Ni", "Ni", "Ni", "Ni", "Ni", "Ni", "Ni", "Ni", "Ni", "Ni", "Ni", "Ni", "Ni", "Ni", "Ni", "Ni", "Ni", "Ni", "Ni", "Ni", "Ni", "Ni", "Ni"], "positions_A": [[-18.695, 7.657, 19.403], [-18.666, 9.558, 21.058], [-18.703, 9.583, 17.71], [-20.343, 10.529, 19.443], [-20.296, 12.433, 21.091], [-20.399, 12.452, 17.709], [-21.981, 13.392, 19.49], [-21.932, 15.3, 21.134], [-22.064, 15.295, 17.748], [-15.352, 7.619, 19.408], [-15.388, 9.52, 21.068], [-15.329, 9.516, 17.717], [-17.017, 10.487, 19.4], [-17.034, 12.398, 21.043], [-16.995, 12.376, 17.712], [-18.686, 13.363, 19.391], [-18.68, 15.27, 21.037], [-18.667, 15.269, 17.707], [-12.064, 7.637, 19.503], [-12.094, 9.545, 21.167], [-12.014, 9.561, 17.855], [-13.707, 10.496, 19.465], [-13.752, 12.392, 21.134], [-13.655, 12.417, 17.783], [-15.35, 13.35, 19.427], [-15.397, 15.242, 21.098], [-15.314, 15.263, 17.72], [-8.756, 7.657, 19.533], [-8.719, 9.576, 21.174], [-8.822, 9.546, 17.833], [-10.406, 10.507, 19.556], [-10.39, 12.435, 21.19], [-10.429, 12.401, 17.883], [-12.062, 13.361, 19.54], [-12.071, 15.283, 21.184], [-12.043, 15.271, 17.89], [-7.72, 0.459, 15.623], [-10.016, 1.354, 15.625], [-12.273, 2.284, 15.585], [-0.008, 0.026, 15.584], [-2.263, 0.9, 15.585], [-4.513, 1.779, 15.588], [-6.769, 2.702, 15.573], [-9.033, 3.616, 15.634], [-11.322, 4.523, 15.608], [-13.575, 5.45, 15.589], [-1.312, 3.184, 15.575], [-3.555, 4.051, 15.596], [-5.82, 4.941, 15.582], [-8.07, 5.877, 15.598], [-10.352, 6.774, 15.632], [-12.626, 7.688, 15.592], [-2.619, 6.336, 15.576], [-4.858, 7.202, 15.592], [-7.123, 8.103, 15.577], [-8.75, 7.455, 13.88], [-10.995, 8.355, 13.898], [-11.606, 0.692, 13.881], [-14.226, 7.029, 13.877], [-3.264, 7.915, 13.868], [-3.862, 0.2, 13.877], [-6.126, 1.111, 13.883], [-8.392, 2.036, 13.892], [-10.64, 2.934, 13.89], [-12.92, 3.863, 13.879], [-0.66, 1.608, 13.876], [-2.913, 2.478, 13.866], [-5.159, 3.362, 13.881], [-7.442, 4.285, 13.878], [-9.691, 5.196, 13.897], [-11.944, 6.101, 13.881], [-1.963, 4.764, 13.872], [-4.214, 5.628, 13.869], [-6.466, 6.528, 13.881], [-8.085, 5.873, 12.14], [-10.346, 6.776, 12.14], [-12.606, 7.68, 12.14], [-13.562, 5.421, 12.14], [-2.608, 6.324, 12.14], [-4.869, 7.228, 12.14], [-7.129, 8.131, 12.14], [-7.738, 0.452, 12.14], [-9.998, 1.355, 12.14], [-12.258, 2.259, 12.14], [0.0, 0.0, 12.14], [-2.26, 0.904, 12.14], [-4.521, 1.807, 12.14], [-6.781, 2.71, 12.14], [-9.042, 3.614, 12.14], [-11.302, 4.518, 12.14], [-1.304, 3.162, 12.14], [-3.564, 4.066, 12.14], [-5.825, 4.969, 12.14], [-7.433, 4.292, 10.4], [-9.694, 5.195, 10.4], [-11.954, 6.099, 10.4], [-12.91, 3.84, 10.4], [-1.956, 4.743, 10.4], [-4.216, 5.647, 10.4], [-6.477, 6.55, 10.4], [-8.737, 7.454, 10.4], [-10.998, 8.357, 10.4], [-11.606, 0.678, 10.4], [-14.214, 7.002, 10.4], [-3.26, 7.906, 10.4], [-3.869, 0.226, 10.4], [-6.129, 1.129, 10.4], [-8.39, 2.033, 10.4], [-10.65, 2.936, 10.4], [-0.652, 1.581, 10.4], [-2.912, 2.485, 10.4], [-5.173, 3.388, 10.4], [-6.781, 2.71, 8.643], [-9.042, 3.614, 8.643], [-11.302, 4.518, 8.643], [-12.258, 2.259, 8.643], [-1.304, 3.162, 8.643], [-3.564, 4.066, 8.643], [-5.825, 4.969, 8.643], [-8.085, 5.873, 8.643], [-10.346, 6.776, 8.643], [-12.606, 7.68, 8.643], [-13.562, 5.421, 8.643], [-2.608, 6.324, 8.643], [-4.869, 7.228, 8.643], [-7.129, 8.131, 8.643], [-7.738, 0.452, 8.643], [-9.998, 1.355, 8.643], [0.0, 0.0, 8.643], [-2.26, 0.904, 8.643], [-4.521, 1.807, 8.643], [-6.129, 1.129, 6.966], [-8.39, 2.033, 6.966], [-10.65, 2.936, 6.966], [-11.606, 0.678, 6.966], [-0.652, 1.581, 6.966], [-2.912, 2.485, 6.966], [-5.173, 3.388, 6.966], [-7.433, 4.292, 6.966], [-9.694, 5.195, 6.966], [-11.954, 6.099, 6.966], [-12.91, 3.84, 6.966], [-1.956, 4.743, 6.966], [-4.216, 5.647, 6.966], [-6.477, 6.55, 6.966], [-8.737, 7.454, 6.966], [-10.998, 8.357, 6.966], [-14.214, 7.002, 6.966], [-3.26, 7.906, 6.966], [-3.869, 0.226, 6.966]]}}], "notes_on_the_results": {"notes": ["the sheet is chemically bound, by over 1 J/m², so mixed states may lie in its gap, and the barriers only say where the free sheet's edges would lie"]}, "run_times": ["starting structure from the learned potential PET-MAD, 2 runs (131 to 150 atoms): 66 to 99 s each on 16 vCPUs (AMD EPYC, Intel Xeon).", "r²SCAN+rVV10 relaxation in our DFT code, 2 runs (131 to 150 atoms): 3,170 to 3,375 s each on 60 vCPUs (AMD EPYC, Intel Xeon).", "r²SCAN+rVV10 single point in our DFT code, 2 runs (131 to 150 atoms): 4,875 to 16,624 s each on 60 vCPUs (AMD EPYC, Intel Xeon).", "r²SCAN+rVV10 single points on the whole and its two parts in our DFT code, 2 runs (131 to 150 atoms): 2,568 to 2,749 s each on 60 vCPUs (AMD EPYC, Intel Xeon)."]}